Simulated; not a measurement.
{"property": "XPS core-level shifts at a defect", "host": "monoclinic HfO₂", "formula": "HfO2", "space_group": "P2_1/c", "defect": "Nb on a site of Hf next to Zr on a site of Hf", "symbol": "Nb_Hf–Zr_Hf(+1)", "charge": 1, "series": ["Core-level shifts of Nb in monoclinic HfO₂", "Core-level shifts of Zr in monoclinic HfO₂", "Core-level shifts of the host's atoms around a guest on a site of Hf next to Zr on a site of Hf in monoclinic HfO₂"], "method": "Every value is calculated by DFT, and not measured, in the plane-wave PAW program VASP 6.6.1. The cell has 144 sites, on a lattice from r²SCAN in our DFT code, with one mean-value k-point, a cutoff of 410 eV and the PAW files Hf_sv_GW, Nb_sv, O and Zr_sv. The start is the lowest state of this charge in an earlier search of many sites, shapes and spins, in r²SCAN and HSE06. Its relaxation is in the meta-GGA r²SCAN, as a closed shell. That state's bonds, charges and core levels are used to choose at most three atoms, within 5.5 Å of the defect. On that structure, r²SCAN, the screened hybrid HSE06 and the GGA PBEsol give each one's binding energy as the difference of two total energies (ΔSCF), without and with a whole core hole. Its electron leaves the cell, the valence electrons relax, and the atoms and the other core electrons are held. The hole has no spin, and there is no spin–orbit coupling. Such an energy holds a constant of the PAW file, so only its shift is given, from a reference in the same supercell. Our own code aligns each cell with the perfect one by its far atoms' core levels, and takes out the potential of a charged defect's images, as Kumagai and Oba's point charges (Phys. Rev. B 89, 195205) in the crystal's calculated static permittivity. Bader charges are from critic2, with the smooth valence density summed in the whole density's basins, so they can differ from all-electron ones. The warm-ups start from neutral atoms' density, which in a charged cell draws a harmless warning from VASP's mixer (BRMIX).", "definitions": "A positive shift is to a higher binding energy. It's that between two peaks of one sample, with one Fermi level, in the limit of few defects. A defect that moves the Fermi level also moves all the peaks together, which isn't counted. A charged defect's own potential is counted, with no screening by free carriers or by a nearby defect of the other sign. The initial-state part is from the Kohn–Sham core level in the ground state, and the screening part is the rest, which is negative where the electrons screen the hole better than at the reference. The final state is the one that an SCF with a closed shell reached, and there are no satellites, widths or intensities. Few atoms lie beside a dilute defect, so a shift doesn't show that its peak could be seen. A small v is a vacancy.", "lab_check": "This method missed its lab check, whose mark was a mean miss of 25%. On 36 shifts of a host's atom with one or two known bonds changed, r²SCAN's mean miss was 0.63 eV, or 56% of the measured shifts' mean size (59% in HSE06 and 52% in PBEsol). Of the 34 that were measured at 0.3 eV or more, it gave 33 the right sign and 1 almost no shift, but it gave the smaller shift of Si–H in silicon the wrong sign. All are lines of O, C, Si, Ge or As, so no metal's line was checked, and none was measured at a lone defect in a bulk crystal. They are of the same bond at a surface, at an interface or in a film, where its strain, screening and charge differ. Our shift was too large in 13 of the 14 where our defect was charged (mostly O–H), and too small in 15 of the 22 where it was neutral. On 6 shifts between two forms of a guest, mostly in heavily doped or implanted samples, r²SCAN's mean miss was 2.55 eV (89%), with every sign right. Most of that miss is from two shifts in SiO₂ between forms of opposite charge, which it made about 2.5 times too large.", "known_error": "In our tests in r²SCAN, a cell about twice as large moved 35 shifts at 16 charged defects by a mean 0.02 eV (1.5% of their mean size) and at most 0.08, and 12 shifts at 6 neutral ones by a mean 0.04 eV (6%) and at most 0.15, at a deep defect in silicon. A cutoff of 600 eV with harder PAW files for the light elements moved 20 shifts by a mean 0.01 eV (0.7%). Like atoms' core levels in the perfect cells differ by up to 0.04 eV, and mostly by under 0.01, so a shift of under 0.1 eV means little. Searching 61 defects again, with three times the random moves, found a lower state at 7 of their 183 stable charges (4%).", "lines": [{"line": "Nb 3d", "atom": "Nb1", "which": "the defect's own Nb", "neighbours_in_r²SCAN": "7 O at 1.92 to 2.25 Å", "Bader_charge_in_r²SCAN_e": 2.83, "against": "the line of Nb_Hf(+1) in the same crystal", "shift_eV": {"r²SCAN": -0.01, "HSE06": -0.01, "PBEsol": -0.01}, "agreement_between_methods": "The three methods agree that it's within 0.1 eV of zero. They span 0.00 eV.", "parts_in_r²SCAN_eV": {"initial_state": -0.01, "screening": 0.0}, "alignment_and_images_included_in_r²SCAN_eV": 0.01, "reference_sites_in_r²SCAN": [{"neighbours": "7 O at 1.93 to 2.24 Å", "Bader_charge_e": 2.83}]}, {"line": "Zr 3d", "atom": "Zr2", "which": "the defect's own Zr", "neighbours_in_r²SCAN": "7 O at 2.04 to 2.25 Å", "Bader_charge_in_r²SCAN_e": 2.67, "against": "the line of Zr_Hf(0) in the same crystal", "shift_eV": {"r²SCAN": 0.26, "HSE06": 0.27, "PBEsol": 0.24}, "agreement_between_methods": "The three methods agree on the sign. They span 0.03 eV, or 12% of their mean size.", "parts_in_r²SCAN_eV": {"initial_state": 0.27, "screening": -0.01}, "alignment_and_images_included_in_r²SCAN_eV": 0.19, "reference_sites_in_r²SCAN": [{"neighbours": "7 O at 2.05 to 2.26 Å", "Bader_charge_e": 2.66}]}, {"line": "O 1s", "atom": "O3", "which": "the O whose bonds the defect changes most, or one of several such, which is on or near a site of its own, 1.9 Å from the nearest part of the defect", "neighbours_in_r²SCAN": "1 Nb at 1.92 Å, 1 Hf at 2.13 Å and 1 Zr at 2.23 Å", "Bader_charge_in_r²SCAN_e": -1.22, "against": "the line of O on the same kind of site in the perfect crystal", "shift_eV": {"r²SCAN": 0.64, "HSE06": 0.69, "PBEsol": 0.61}, "shift_from_the_mean_line_of_all_its_sites_eV": {"r²SCAN": 0.4, "HSE06": 0.43, "PBEsol": 0.37}, "agreement_between_methods": "The three methods agree on the sign. They span 0.08 eV, or 12% of their mean size.", "parts_in_r²SCAN_eV": {"initial_state": 0.96, "screening": -0.32}, "alignment_and_images_included_in_r²SCAN_eV": 0.21, "reference_sites_in_r²SCAN": [{"share": 0.5, "neighbours": "4 Hf at 2.14 to 2.25 Å", "Bader_charge_e": -1.35, "shift_from_the_mean_eV": 0.24}, {"is_this_atom's": true, "share": 0.5, "neighbours": "3 Hf at 2.04 to 2.14 Å", "Bader_charge_e": -1.29, "shift_from_the_mean_eV": -0.24}]}], "structure_in_r²SCAN": {"shape": "One Nb lies on a 7-fold site of Hf, with 7 O at 1.92 to 2.25 Å. One Zr lies on a 7-fold site of Hf, with 7 O at 2.04 to 2.25 Å. Those two atoms are 3.42 Å apart.", "largest_force_eV_per_Å": 0.03, "triplet_above_the_closed_shell_at_this_structure_and_k_point_eV": 3.76, "nearest_and_most_shifted_atoms": {"columns": "atom, x, y and z (Å from the defect's middle), Bader charge (e), and initial-state shift (eV; Hf 4f, Nb 3d, O 1s and Zr 3d) from its own site in the perfect crystal, or for one of the defect's own atoms from its reference", "rows": ["Nb1 -0.202 -1.072 1.315 +2.83 -0.01", "Zr2 0.202 1.072 -1.314 +2.67 +0.27", "O3 0.936 0.330 0.655 -1.22 +0.96", "O4 1.404 -2.162 1.588 -1.23 +0.71", "O5 1.390 -0.441 -2.000 -1.29 +0.22", "O6 1.919 2.142 -0.964 -1.29 +0.27", "O7 -0.835 -2.511 -0.018 -1.31 +0.53", "O8 0.496 -0.463 3.171 -1.25 +0.53", "O9 -1.733 -0.017 2.252 -1.31 +0.53", "O10 -0.450 2.539 -2.703 -1.35 +0.23", "O11 -1.335 -0.076 -0.281 -1.32 +0.47", "O12 -0.939 0.015 -2.925 -1.35 +0.22", "O13 -1.279 -2.622 2.529 -1.33 +0.23", "O14 -0.877 2.611 -0.074 -1.35 +0.19", "Hf15 2.240 -1.527 3.515 +2.65 +0.25", "Hf16 2.701 1.503 0.907 +2.65 +0.29", "Hf17 2.672 -3.699 0.877 +2.66 +0.29"]}, "references": {"Nb_Hf(+1)": "One Nb lies on a 7-fold site of Hf, with 7 O at 1.93 to 2.24 Å.", "Zr_Hf(0)": "One Zr lies on a 7-fold site of Hf, with 7 O at 2.05 to 2.26 Å."}, "primitive_cell_Å": ["5.1136 0.0000 -0.0068", "0.0000 5.1816 0.0000", "-0.8647 0.0000 5.2237"], "supercell_matrix": [[-1, 2, -1], [1, 2, 1], [2, -1, -1]], "nearest_image_Å": 12.4}, "run_times": ["r²SCAN relaxation in VASP, with core levels and a triplet's single point, 3 runs (144 atoms): 491 to 1,002 s each on 16 vCPUs (AMD EPYC, Intel Xeon).", "r²SCAN relaxation of the perfect cell in VASP, with core levels and Bader charges (144 atoms): 341 s on 16 vCPUs (AMD EPYC).", "r²SCAN single point in VASP, and its Bader charges in critic2, 4 runs (144 atoms): 203 to 274 s each on 16 vCPUs (AMD EPYC, Intel Xeon).", "r²SCAN single points without a core hole and with each, in VASP, from a semilocal warm-up, 4 runs (144 atoms): 433 to 891 s each on 16 vCPUs (AMD EPYC, Intel Xeon).", "HSE06 single point without a core hole, in VASP, from a semilocal warm-up, 4 runs (144 atoms): 1,096 to 2,156 s each on 16 vCPUs (AMD EPYC, Intel Xeon).", "HSE06 single point with a core hole, in VASP, from a semilocal warm-up, 7 runs (144 atoms): 1,240 to 2,070 s each on 16 vCPUs (AMD EPYC, Intel Xeon).", "PBEsol single points without a core hole and with each, in VASP, from a semilocal warm-up, 4 runs (144 atoms): 357 to 549 s each on 16 vCPUs (AMD EPYC, Intel Xeon).", "PBEsol single point without a core hole, in VASP, from a semilocal warm-up (144 atoms): 222 s on 16 vCPUs (AMD EPYC)."]}